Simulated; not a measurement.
{"step": "Al(acac)(CH3)* → Al(acac)* + CH3*", "abbreviations": {"acac": "acetylacetonate, C5H7O2"}, "face": "Al₃Sc(111)", "about": "Part of a network of reactions for the thermal atomic layer deposition of Al3Sc on itself. The slab was cut from the crystal at rev-vdW-DF2's lattice (a = 4.094 Å), and is 7.3 Å thick, with its lowest 50% of atoms held and Al and Sc outermost. In rev-vdW-DF2 it had the lowest surface energy of 9 endings of 5 low-index faces that aren't polar, each in its smallest cell, at chemical potentials midway between those of the film's equilibria with its two neighbouring solids. In rev-vdW-DF2's tests of this slab with Cl, CO and an adatom, a finer k-mesh than the energies' moved an energy of adsorption by up to 0.03 eV (2.3%), a wider cell (where the site was the same) by 0.04 eV (2.8%), and more held layers by 0.11 eV (7.6%), where the percentages are of those energies' mean size.", "method": "Plane-wave PAW DFT in our DFT code. rev-vdW-DF2 made the structures and vibrations, from starts that learned potentials proposed, and r²SCAN+rVV10, optB88-vdW and RPBE are single points on those structures. optB88-vdW is close kin to rev-vdW-DF2, so their agreement shows little, and RPBE has no dispersion, so it binds large fragments too weakly. A star marks what is adsorbed. Each fragment is alone in its cell on a clean face, where a film that grows is crowded and rough. Energies are electronic, with no zero-point energy unless they say so. The slab is Al48Sc16, with its lowest 32 atoms held, in a cell of 1.16 nm² by 27.5 Å, with a dipole correction. Its k-mesh is 2×2 shifted for structures and 3×3 shifted for energies, which are extrapolated from a Gaussian smearing of 0.2 eV. Each energy had a search for lower electronic states. rev-vdW-DF2's also tested for a magnet, and the other methods have spin only where it found one. Wavenumbers are with the slab held still, so by the reduced mass the stretch of a bond to one of its atoms is too low, by up to about half where that atom is much the lighter. Reactants and products are each at their lowest found, and apart, from runs that aren't among those timed here. Atoms count as bonded within 1.22 times the sum of their covalent radii plus 0.1 Å, and hollows of different stacking aren't told apart.", "search": "The learned potential PET-MAD began 18 scans and 40 guesses with the bonds half made, and refined the lowest, which it also tried at 24 other places. Another learned potential climbed from 32 copies of the lowest tops. DFT tried 4 of the lowest paths, and a lower one may exist. Moves between sites and conformers are taken to be faster than the step. One calculator jumped between all these structures, which is the likely cause of any warning on its trajectory's energy.", "known_errors": ["Against 15 barriers of small molecules on Ru, Rh, Ir and NiAl, derived from measurements (three are those of functionals that match molecular beams, one of them RPBE), the mean absolute error was 0.41 eV (46% of the mean size) in rev-vdW-DF2, 0.50 (55%) in r²SCAN+rVV10, 0.35 (39%) in optB88-vdW and 0.16 (18%) in RPBE. On average rev-vdW-DF2 put the 7 from the gas 0.56 eV (77%) too low, the 5 splittings on the surface 0.29 eV (31%) too low and the 3 recombinations 0.28 eV (22%) too high. In rev-vdW-DF2, 29 differences between them of over 0.2 eV (0.87 on average) were 58% off, and 86% had the right sign. So rev-vdW-DF2 missed our pass mark (0.2 eV and 25%, with differences under 50% off and 85% right in sign). RPBE met it. Trends between faces are barely tested. No measured case had a halogen, a precursor or a large ligand, or was on Mo or a silicide.", "In all 26 whole reactions that were checked against tabulated enthalpies (of metal halides, carbonyls and RuO₄), all four methods put the way from the gaseous precursor to the film too far uphill, by a mean 1.6 to 1.9 eV a molecule (47% to 57% of the mean size). Their spread doesn't show this error, and how it's shared among the steps is unknown.", "A random 162 steps were searched again on PET-MAD alone, about three times as hard and from another seed. In rev-vdW-DF2 its top was over 0.1 eV lower (about 14% of a typical barrier) in 24, and that much higher in 11. Only 10 of the lower ones were converged saddles that lead to the products, and those were at most 0.5 eV lower.", "As a test of the program alone, VASP made r²SCAN+rVV10 single points on the same structures for 1099 steps of smaller fragments without spin. Its barriers differed from our DFT code's by a mean 0.004 eV (0.6% of their mean size), and by at most 0.03."], "outcome": "The top is a saddle that was converged on DFT's forces, with a negative curvature along its mode. DFT relaxations from its two sides gave the structures before and after it. Those could stop at 0.05 eV/Å, so either may be a shelf and no true minimum.", "top_above_the_reactants_eV": {"rev-vdW-DF2": 1.1, "r²SCAN+rVV10": 1.11, "optB88-vdW": 1.21, "RPBE": 0.64, "range": "0.57 eV, 56% of their mean size (0.11 eV without RPBE)"}, "reaction_energy_eV": {"rev-vdW-DF2": 0.5, "r²SCAN+rVV10": 0.47, "optB88-vdW": 0.61, "RPBE": -0.05, "range": "0.66 eV, 162% of their mean size (0.14 eV without RPBE)", "signs": "differ, but only by RPBE's"}, "rates": {"about": "By transition-state theory, at kT/h over the highest in free energy of the top and the two sides, with no tunnelling, diffusion or count of equivalent paths. Where two fragments meet, a constant is per site, and is to be multiplied by both coverages. The adsorbate's atoms vibrate harmonically on a rigid slab, with imaginary modes and those under 50 cm⁻¹ raised to that, which understates the entropy of what is loosely bound.", "°C": [200, 300, 400], "forward": {"rev-vdW-DF2_zero_point_change_to_the_top_eV": 0.0, "rev-vdW-DF2_prefactor_over_the_top_at_300_°C_per_s": "2.4e+13", "log10_rate_constant_per_s": {"rev-vdW-DF2": [1.6, 3.7, 5.1], "r²SCAN+rVV10": [1.5, 3.6, 5.1], "optB88-vdW": [0.5, 2.8, 4.3], "RPBE": [6.5, 7.7, 8.6], "range": [6.0, 4.9, 4.3], "range_without_RPBE": [1.1, 0.9, 0.8]}}, "backward": {"rev-vdW-DF2_zero_point_change_to_the_top_eV": -0.03, "rev-vdW-DF2_prefactor_over_the_top_at_300_°C_per_s": "4.3e+12", "log10_rate_constant_per_s": {"rev-vdW-DF2": [6.5, 7.6, 8.4], "r²SCAN+rVV10": [6.1, 7.3, 8.1], "optB88-vdW": [6.6, 7.7, 8.4], "RPBE": [5.5, 6.8, 7.7], "range": [1.1, 0.9, 0.7], "range_without_RPBE": [0.5, 0.4, 0.3]}}}, "in_rev-vdW-DF2": {"apart": {"Al(acac)(CH3)*": "Al to 2 Al and 1 Sc; O to 1 Sc; O to 2 Al and 1 Sc", "Al(acac)*": "Al to 2 Al and 1 Sc; O to 1 Sc", "CH3*": "C to 1 Al and 1 Sc; H to 1 Sc"}, "along_the_path": {"before": {"eV_against_the_top_on_the_structures_mesh": -1.06, "parting_Al1–C2_Å": 1.96, "bonded": "Al to 1 Al and 1 Sc; C to 1 Al; C to 1 Al and 1 Sc; O to 1 Sc"}, "top": {"eV_against_the_top_on_the_structures_mesh": 0.0, "parting_Al1–C2_Å": 2.36, "bonded": "Al to 2 Al and 1 Sc; C to 1 Al; H to 1 Sc; O to 1 Sc"}, "after": {"eV_against_the_top_on_the_structures_mesh": -0.1, "parting_Al1–C2_Å": 3.05, "bonded": "Al to 2 Al and 1 Sc; C to 1 Al and 1 Sc; H to 1 Sc; O to 1 Sc"}}, "at_the_top": {"bonds_to_the_slab_Å": {"Al1–Al(s)": [2.53, 2.67], "Al1–Sc(s)": [2.94], "C2–Al(s)": [2.26], "H4–Sc(s)": [2.27], "O19–Sc(s)": [2.32]}, "own_bonds_Å": {"Al1–C2": 2.36, "C6–C10": 1.49, "Al1–O11": 1.79, "C10–O11": 1.32, "C10–C12": 1.39, "C12–C14": 1.4, "C14–C15": 1.48, "Al1–O19": 1.86, "C14–O19": 1.32}, "bader_charge_e": -0.95, "bader_charges_e": {"Al1": 1.08, "C2": -0.79, "C6": 0.03, "C10": 0.66, "O11": -1.32, "C12": -0.03, "C14": 0.63, "C15": 0.01, "O19": -1.36}, "work_function_eV": {"clean": 4.43, "with_it": 3.17}, "d_band_centre_of_the_bonded_atoms_when_clean_eV": 1.95, "largest_move_of_a_slab_atom_Å": 0.18, "wavenumbers_cm-1": "150i 30 50 55 104 113 123 129 134 154 169 191 236 239 273 305 334 381 420 490 505 577 606 612 620 679 793 920 938 988 997 1007 1008 1161 1225 1279 1310 1343 1347 1354 1372 1386 1393 1415 1415 1456 1526 2755 2851 2872 2886 2940 2943 2990 3041 3053 3119", "structure_Å": "Al1 0.00 0.00 1.98; C2 -0.10 2.36 2.04; H3 -0.90 1.98 2.69; H4 -0.42 3.43 1.93; H5 0.83 2.46 2.64; C6 -0.52 -0.42 6.03; H7 -0.88 0.60 6.22; H8 0.11 -0.75 6.86; H9 -1.42 -1.06 5.98; C10 0.20 -0.48 4.72; O11 -0.53 -0.11 3.69; C12 1.52 -0.89 4.62; H13 2.03 -1.18 5.54; C14 2.24 -1.02 3.43; C15 3.62 -1.55 3.38; H16 3.64 -2.49 2.78; H17 4.28 -0.85 2.83; H18 4.03 -1.75 4.38; O19 1.70 -0.71 2.26; Sc(s) 1.96 -0.88 -0.04; Al(s) -1.01 -0.96 -0.14; Al(s) 0.58 1.69 -0.02; Sc(s) -0.93 4.08 -0.18"}}, "run_times": ["a search for a fragment's poses with the learned potential PET-MAD (83 atoms): 647 s on 16 vCPUs (AMD EPYC).", "a search for a step's saddles with the learned potential PET-MAD (83 atoms): 1,853 s on 16 vCPUs (Intel Xeon).", "rev-vdW-DF2 search for a saddle and its ends in our DFT code, with the learned potential PET-MAD choosing the steps, 2 runs (83 atoms): 496 to 2,498 s each on 16 vCPUs (AMD EPYC, Intel Xeon).", "rev-vdW-DF2 relaxation of a slab in our DFT code (64 atoms): 17 s on 16 vCPUs (AMD EPYC).", "rev-vdW-DF2 single point on a slab in our DFT code, with a search for lower electronic states, 3 runs (64 to 83 atoms): 16 to 566 s each on 16 vCPUs (AMD EPYC, Intel Xeon).", "r²SCAN+rVV10 single point on a slab in our DFT code, with a search for lower electronic states, 2 runs (64 to 83 atoms): 87 to 146 s each on 16 vCPUs (AMD EPYC, Intel Xeon).", "optB88-vdW single point on a slab in our DFT code, with a search for lower electronic states, 2 runs (64 to 83 atoms): 23 to 26 s each on 16 vCPUs (AMD EPYC).", "RPBE single point on a slab in our DFT code, with a search for lower electronic states, 2 runs (64 to 83 atoms): 19 to 24 s each on 16 vCPUs (AMD EPYC).", "searches for saddles and their ends with a learned potential, and not DFT (83 atoms): 27 s on one shared H100.", "rev-vdW-DF2 force constants of an adsorbate by finite differences in our DFT code, 4 runs (83 atoms): 322 to 597 s each on 16 vCPUs (AMD EPYC, Intel Xeon)."]}